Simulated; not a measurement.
{"fragment": "Al(C2H5)2Cl", "formula": "AlC4H10Cl", "face": "θ-CuAl₂(101)", "about": "Part of a network of reactions for the thermal atomic layer deposition of CuAl2 on itself. The slab was cut from the crystal at rev-vdW-DF2's lattice (a = 6.044, c = 4.870 Å), and is 6.3 Å thick, with its lowest 42% of atoms held and Al and Cu outermost. In rev-vdW-DF2 its surface energy is 20% above that of the lowest face that was tried, (001), at chemical potentials midway between those of the film's equilibria with its two neighbouring solids. In rev-vdW-DF2's tests of this slab with Cl, CO and an adatom, a finer k-mesh than the energies' moved an energy of adsorption by up to 0.03 eV (2.5%), a wider cell (where the site was the same) by 0.01 eV (1.1%), and more held layers by 0.11 eV (10.4%), where the percentages are of those energies' mean size. By rev-vdW-DF2's static energies this ending would take up more Al even at the film's Al-poor limit, so a lone fragment here binds to a face that would probably be partly covered. The film is taken to be this form of the crystal, though it may grow in another, or be amorphous.", "method": "Plane-wave PAW DFT. rev-vdW-DF2 made the structures and vibrations, from starts that learned potentials proposed, and r²SCAN+rVV10, optB88-vdW and RPBE are single points on those structures. optB88-vdW is close kin to rev-vdW-DF2, so their agreement shows little, and RPBE has no dispersion, so it binds large fragments too weakly. A star marks what is adsorbed. Each fragment is alone in its cell on a clean face, where a film that grows is crowded and rough. Energies are electronic, with no zero-point energy unless they say so. The slab is Al48Cu24, with its lowest 30 atoms held, in a cell of 1.41 nm² by 25 Å, with a dipole correction. Its k-mesh is 2×2 shifted for structures and 3×3 shifted for energies, which are extrapolated from a Gaussian smearing of 0.2 eV. Each energy had a search for lower electronic states. rev-vdW-DF2's also tested for a magnet, and the other methods have spin only where it found one. Free molecules and solids were relaxed in rev-vdW-DF2 too, in cells and meshes of their own, and each method has one cutoff for them and the slab. Atoms count as bonded within 1.22 times the sum of their covalent radii plus 0.1 Å, and hollows of different stacking aren't told apart. Wavenumbers are with the slab held still, so by the reduced mass the stretch of a bond to one of its atoms is too low, by up to about half where that atom is much the lighter.", "search": "The learned potential PET-MAD relaxed 112 starts, which were made by docking it at random sites. It then tried 96 changes to the lowest. Another learned potential relaxed 144 more starts. DFT relaxed 4 of the proposed structures.", "known_errors": ["Against 9 binding energies of H, O and small molecules on Ru, Rh and Ir, derived from measurements, the mean absolute error was 0.33 eV (29% of the mean size) in rev-vdW-DF2, 0.49 (43%) in r²SCAN+rVV10, 0.33 (29%) in optB88-vdW and 0.29 (25%) in RPBE. In rev-vdW-DF2, all of them were too strong. RPBE's error is mostly that of NH₃ and two alkanes, which it binds too weakly or not at all. In rev-vdW-DF2, 7 differences between them of over 0.2 eV (0.61 on average) were 25% off, and 100% had the right sign. So rev-vdW-DF2 missed our pass mark (0.2 eV and 25%, with differences under 50% off and 85% right in sign). Trends between faces are barely tested. No measured case had a halogen, a precursor or a large ligand, or was on Mo or a compound.", "In all 26 whole reactions that were checked against tabulated enthalpies (of metal halides, carbonyls and RuO₄), all four methods put the way from the gaseous precursor to the film too far uphill, by a mean 1.6 to 1.9 eV a molecule (47% to 57% of the mean size). Their spread doesn't show this error, and how it's shared among the steps is unknown.", "A random 75 early fragments were searched again, about three times as hard and from another seed. In rev-vdW-DF2 that found a state over 0.1 eV lower (3% of a mean formation energy) in 6 of them, by at most 0.8 eV. The larger ones among them had had about 50 to 65 starts on PET-MAD, where later ones have 112."], "first_starts_that_became_something_else_on_PET-MAD": {"Al(C2H5)Cl* + C2H5*": 10}, "adsorption_energy_eV": {"reaction": "Al(C2H5)2Cl(g) → Al(C2H5)2Cl*", "rev-vdW-DF2": -1.45, "r²SCAN+rVV10": -1.68, "optB88-vdW": -1.53, "RPBE": -0.39, "range": "1.29 eV, 102% of their mean size (0.23 eV without RPBE)", "signs": "agree"}, "formation_energy_eV": {"reaction": "Al(solid) + 4 CH4(g) + HCl(g) → Al(C2H5)2Cl* + 3.5 H2(g)", "rev-vdW-DF2": 0.28, "r²SCAN+rVV10": 0.34, "optB88-vdW": -0.03, "RPBE": 1.74, "range": "1.77 eV, 296% of their mean size (0.37 eV without RPBE)", "signs": "too near zero to tell"}, "desorption": {"about": "Whole, by detailed balance with an ideal gas, assuming that every collision sticks with no barrier, on 15 sites a nm². It may react sooner. The adsorbate's atoms vibrate harmonically on a rigid slab, with imaginary modes and those under 50 cm⁻¹ raised to that, which understates the entropy of what is loosely bound.", "°C": [200, 300, 400], "rev-vdW-DF2_zero_point_change_on_adsorbing_eV": -0.01, "free_energy_of_adsorption_at_10_Pa_eV": {"rev-vdW-DF2": [-0.14, 0.12, 0.38], "r²SCAN+rVV10": [-0.37, -0.11, 0.16], "optB88-vdW": [-0.22, 0.05, 0.31]}, "log10_rate_constant_per_s": {"rev-vdW-DF2": [2.3, 4.9, 6.7], "r²SCAN+rVV10": [-0.1, 2.9, 5.0], "optB88-vdW": [1.5, 4.2, 6.1], "range": [2.4, 2.0, 1.7]}, "unbound_at_this_structure_or_too_weakly_bound_for_a_rate_in": ["RPBE"]}, "in_rev-vdW-DF2": {"bonded": "Al to 1 Al and 1 Cu; Cl to 1 Al", "bonds_to_the_slab_Å": {"Al1–Cu(s)": [2.49], "Al1–Al(s)": [3.06], "Cl16–Al(s)": [2.27]}, "own_bonds_Å": {"Al1–C2": 1.99, "C2–C5": 1.53, "Al1–C9": 1.98, "C9–C12": 1.53, "Al1–Cl16": 2.49}, "bader_charge_e": -0.25, "bader_charges_e": {"Al1": 2.09, "C2": -0.65, "C5": 0.02, "C9": -0.64, "C12": 0.03, "Cl16": -0.86}, "work_function_eV": {"clean": 4.6, "with_it": 4.58}, "d_band_centre_of_the_bonded_atoms_when_clean_eV": -3.3, "largest_move_of_a_slab_atom_Å": 0.12, "wavenumbers_cm-1": "33 36 43 65 69 89 93 109 124 154 179 187 230 231 257 312 513 554 621 630 879 901 921 929 980 984 1154 1159 1203 1208 1353 1357 1384 1390 1424 1433 1445 1449 2884 2893 2894 2896 2929 2931 2942 2950 2970 2973", "poses_and_their_eV_above_it_on_the_structures_mesh": [["Al to 1 Al and 1 Cu; Cl to 1 Al", 0.0], ["Al to 1 Al and 1 Cu; Cl to 1 Al", 0.04], ["Al to 1 Al and 1 Cu; Cl to 1 Al", 0.05]], "structure_Å": "Al1 0.00 0.00 2.12; C2 1.04 1.46 2.97; H3 2.05 1.51 2.53; H4 1.20 1.14 4.02; C5 0.38 2.84 2.95; H6 0.98 3.61 3.47; H7 -0.62 2.84 3.42; H8 0.25 3.21 1.91; C9 -1.51 -0.90 3.04; H10 -1.72 -1.87 2.54; H11 -1.16 -1.15 4.05; C12 -2.80 -0.07 3.12; H13 -3.19 0.18 2.12; H14 -3.61 -0.60 3.65; H15 -2.64 0.88 3.65; Cl16 1.70 -1.82 2.14; Cu(s) -0.37 0.08 -0.33; Al(s) 1.28 -1.68 -0.09"}, "run_times": ["a search for a fragment's poses with the learned potential PET-MAD (88 atoms): 765 s on 16 vCPUs (AMD EPYC).", "relaxations with a learned potential, and not DFT (88 atoms): 43 s on one shared H100.", "rev-vdW-DF2 relaxation of a slab, 5 runs (72 to 88 atoms): 53 to 656 s each on 16 vCPUs (AMD EPYC, Intel Xeon).", "rev-vdW-DF2 single point on a slab, with a search for lower electronic states, 3 runs (72 to 88 atoms): 18 to 295 s each on 16 vCPUs (AMD EPYC, Intel Xeon).", "r²SCAN+rVV10 single point on a slab, with a search for lower electronic states, 2 runs (72 to 88 atoms): 267 to 322 s each on 16 vCPUs (Intel Xeon).", "optB88-vdW single point on a slab, with a search for lower electronic states, 2 runs (72 to 88 atoms): 32 to 147 s each on 16 vCPUs (Intel Xeon).", "RPBE single point on a slab, with a search for lower electronic states, 2 runs (72 to 88 atoms): 27 to 39 s each on 16 vCPUs (AMD EPYC).", "rev-vdW-DF2 force constants of an adsorbate by finite differences in the DFT code, 3 runs (88 atoms): 414 to 1,035 s each on 16 vCPUs (AMD EPYC, Intel Xeon)."]}